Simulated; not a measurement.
{"title": "A matched pair for the selective deposition of Si₃N₄: SiH₂I₂, with SiMe₃(NMe₂) as the inhibitor, on W(110) and on Si₃N₄", "precursor": "SiH₂I₂ [diiodosilane]", "inhibitor": "SiMe₃(NMe₂) [(dimethylamino)trimethylsilane]", "co-reactant": "NH₃ [ammonia]", "series": ["Selective deposition: each precursor, after SiMe₃(NMe₂) [(dimethylamino)trimethylsilane], on two surfaces. The first is bare W(110), and the second is amorphous Si₃N₄ with 4.3 NH₂ and 4.3 NH per nm²"], "method": "Plane-wave PAW DFT, on periodic slabs. Learned potentials quenched any glass and proposed the poses and paths, and r²SCAN+rVV10 refined the lowest, so it gives the structures, bond lengths and charges. The other functionals' energies are single points on those structures, with hybrids only where the slab has a gap. A lower pose or path may exist, and only a few sorts of first reaction were searched. On a layer those were up to three sorts at what is left of the surface, and one attack on the inhibitor.", "known_errors": "Such calculations failed our test of whether they predict a measured selectivity. A kinetic rule, which we fixed beforehand, turned their energies into a call of growth on one surface, on the other, or with no selectivity. It was right for 22 of 50 published cases (44%), where always saying “no selectivity” is right for 25. Of the 25 selective cases it got 6 and had 3 backwards, and it called 9 of the other 25 selective. Where all the functionals agreed it was right for 19 of 38. On 24 further cases it got 11, as does that same guess. This tests the slabs, the energies and that rule together, and says nothing of any one energy's accuracy. The simpler comparisons of rates that are given here weren't tested themselves, and neither they nor the methods' agreement should be read as a forecast of whether or where a film grows. Each surface is one small, ideal patch, which is taken to stay as it is. A rate is that of the most reactive site that was found, however scarce, so a face with few such sites can seem as reactive as one with many. Steps, grain boundaries, dirt, later reactions, the precursor's decomposition in the gas and the growth of nuclei are left out, so a ratio of first steps' rates isn't a film's selectivity. This method's transition states missed our check against measurements: r²SCAN+rVV10 put 18 of 19, mostly of small molecules on silicon and metals, lower against the gas than experiments do, and was off by 0.38 eV on average (76% of their mean size, or 3.7 decades in a rate at 250 °C), and rev-vdW-DF2 by 0.30 eV (59%). A second check judged r²SCAN+rVV10's mean errors by pass marks that we fixed beforehand. Its measurements are mostly of small molecules, and its desorptions mostly of weakly bound ones, near 200 K. The 55 free-energy barriers to desorption from metals were 22% off, mostly too high, which passes, but is no better than guessing one value for all (rev-vdW-DF2 was 30% off, mostly too low, and misses). Without Au and Ag r²SCAN+rVV10's error is 32%, which would miss. The 31 on bare oxides and graphite were 18% off, which passes (rev-vdW-DF2 was 29% off, and misses). The 20 prefactors of desorption were 1.5 decades off, mostly too high, which only just passes, but is no better than guessing one value for all. The 16 free-energy barriers to a first reaction on metals were 26% off, mostly too low, which misses (rev-vdW-DF2 was 26% off, mostly too low, and misses). The 14 free-energy barriers to a layer's decomposition on metals were 51% off, mostly too high, which misses, and is no better than guessing one value for all (rev-vdW-DF2 was 50% off, and misses). The worst was four times too high, in a perfect layer that left its fragments no free site, and 3 more layers gave no value. The 10 chances that a precursor reacts at a collision were 4.2 decades off, too high in 8, which misses, and is no better than guessing one value for all (rev-vdW-DF2 was 4.0 decades off, too high in 8, and misses). About half of those references are our estimates from the dose that saturates a face, whereas the calculation is for its best site. The 12 chances that H₂ or CH₄ reacts at a collision with a metal were 1.6 decades off, too high in 12, which passes (rev-vdW-DF2 was 1.0 decades off, too high in 10, and passes). The 43 full layers' densities were 27% off, which misses. On metals the outcome was right for 42 of 43 molecules that react on heating, and 18 of 27 that leave whole, which misses. Another 5 of its slowest cases hadn't ended. No rate was checked for a precursor of Mo, Ru or Hf, on a native oxide, or for any precursor on a layer. The Si₃N₄ slab isn't in its lowest form. The values here count from the slab as it was prepared, unless they say otherwise.", "definitions": "Energies are electronic ones, in eV, with no zero-point term. A binding energy, a top and a reaction energy count from the surface and the molecule apart, and are negative where they lie lower. A reaction's top is its highest saddle, or what stands in for one, and its products may lie higher still. Its barrier is that top above the whole molecule's bound state, as it's given. No barrier was searched between that state and the gas or a path's start, so the desorption barrier is taken as the binding's size. A reaction's values are those of the site where its path was followed, and its product may lie lower at another. A table of the fastest reaction's rates takes each method's own fastest at each temperature. But on a layer each reaction's way in from the gas was followed too, and gives the top where it's the harder step. A layer's loss counts from the intact layer, with any co-reactant apart. It's that of one of the better-held molecules, so a weaker one may go sooner, and the last ones later. A method that has no value for it is given r²SCAN+rVV10's in the fates. Those and the uptakes are a freshly dosed layer's, before any co-reactant. A star marks what is bound to the surface, and ·H a molecule or ligand that has taken up a hydrogen.", "rates": {"about": "Rates are by transition-state theory, from each named method's energies on r²SCAN+rVV10's structures, with a value for each temperature. The spread is the range of the methods' logarithms. rev-vdW-DF2 and optB88-vdW are close kin, so their agreement shows little. Gases are ideal, with their translation, rigid rotation, symmetry number and spin. Calculated vibrations are r²SCAN+rVV10's harmonic ones, of the whole molecule and of the surface's light atoms that it engages. A small imaginary one counts as real, and any under 50 cm⁻¹ is raised to that. Vibrations from the clean face are r²SCAN+rVV10's harmonic ones for the same sort of state without the inhibitor, so they leave out any entropy that crowding takes. Estimated vibrations come from a rule of ours, which turns a gas's rigid motions into soft vibrations and is fitted to calculated ones, so their prefactors are only typical ones. On 919 calculated states, most of them outside that fit, it misses the free energy's thermal part by 12% on average (about 13-fold in a rate at 280 °C), and by far more with bulky ligands, so it's shifted to match a like calculated state where there is one. Every site is taken to cover 0.2 nm², to match the calculated one, to ignore its neighbours and to trap each molecule that strikes it while it's empty. Desorption follows from that by detailed balance. “At once” marks a constant over kT/h, about 10¹³ s⁻¹, where this theory fails and no spread is given. A reaction's rate is how fast an unreacted site is converted for good, if that were its only reaction. A product can fall back until its by-product leaves, or until a further step uses it up, which is assumed to take a second. Only the time that a site spends unreacted is counted, so a rate can exceed that step's. A reaction with no barrier, whose product lies below the bound molecule, is taken straight from the gas, with no wait as that molecule, so its rate is an upper limit. A layer's group that leaves as a molecule counts as lost only once it's in the gas. An H atom that splits off an arriving molecule on a metal is assumed not to return. The rate includes the wait for a molecule, so it can't exceed the collisions, and methods that all reach that limit may still differ on the barrier. Tunnelling, other conformers and a weakly bound molecule's free gliding are left out, so the spread isn't the whole error. These are single steps on an ideal face, and not rates of growth.", "celsius": [250, 400, 550], "pressures_Pa": {"precursor": 10, "inhibitor": 100, "co-reactant": 100}}, "surfaces": {"W(110)": {"is": "bare W(110)", "work_function_eV": {"r²SCAN+rVV10": 4.99}}, "Si₃N₄": {"is": "amorphous Si₃N₄ with 4.3 NH₂ and 4.3 NH per nm²", "note": "This is one patch of 1.2 nm² of one glass, whose sites differ from each other and from other patches'. Its top has tetrahedra that share an edge, which may be unusually reactive.", "slab's_band_edges_from_the_vacuum_eV": {"r²SCAN+rVV10": {"highest_filled": -4.53, "lowest_empty": -0.76}, "HSE06-D3(BJ)": {"highest_filled": -5.15, "lowest_empty": -0.75}}}}, "precursor_on_the_clean_surfaces": {"W(110)": {"cell": "1.13 nm², 64 atoms before the gas, 3×3 k-points and 510 eV", "doubts": ["Some of these results are doubtful; see the notes after them."], "whole_molecule": {"held_by": "4 bonds between its Si and the face's W, 2 bonds between its H and the face's W and 2 bonds between its I and the face's W", "shortest_distances_Å": {"its Si to the face's W": 2.47, "its H to the face's W": 1.85, "its I to the face's W": 2.98}, "its_most_stretched_bond": "Si–H, by 15%", "bader_charge_of_the_bound_molecule_e": -0.83, "binding_energy_eV": {"r²SCAN+rVV10": -3.79, "rev-vdW-DF2": -3.33, "optB88-vdW": -3.11, "spread": "0.68 eV (18%)"}, "vibrations": "calculated", "desorption": {"log10_prefactor_per_second_at_400_C": 17.3, "log10_rate_constant_per_second": {"r²SCAN+rVV10": [-18.5, -10.5, -5.5], "rev-vdW-DF2": [-14.1, -7.1, -2.7], "optB88-vdW": [-12.0, -5.4, -1.3], "spread": [6.5, 5.1, 4.2]}}}, "fastest_reaction_by_r²SCAN+rVV10_at_400_C": {"equation": "SiH₂I₂ → SiHI* + H* + I*, in which further bonds part too", "doubts": ["Some of these results are doubtful; see the notes after them."], "sort": "scission of its Si–I bond", "bader_charge_of_the_gas's_atoms_at_its_end_e": -1.44, "reaction_energy_eV": {"r²SCAN+rVV10": -5.45, "rev-vdW-DF2": -4.8, "optB88-vdW": -4.55, "spread": "0.90 eV (17%)"}, "vibrations": "calculated", "notes_on_the_results": {"doubts": ["No barrier was found on the path to its product, so its rate is an upper limit.", "Bonds other than its own changed too, and the energies include that."]}}, "log10_rate_of_the_fastest_reaction_per_site_per_second": {"r²SCAN+rVV10": [4.1, 4.1, 4.0], "rev-vdW-DF2": [4.1, 4.1, 4.0], "optB88-vdW": [4.1, 4.1, 4.0], "spread": [0.0, 0.0, 0.0]}, "notes_on_the_results": {"doubts": ["The search for poses also met a reacted state (SiH₂I₂ → SiH* + H* + I* + I*) at about -6.7 eV in r²SCAN+rVV10, below the bound molecule and every product on the surface that is given. No path to it is given, so the molecule may be held more firmly than these values and rates suggest."]}}, "Si₃N₄": {"cell": "1.16 nm², 105 atoms before the gas, 1×1 k-points and 510 eV", "doubts": ["Some of these results are doubtful; see the notes after them."], "whole_molecule": {"held_by": "1 bond between its Si and the face's N and 1 hydrogen bond between its I and the face's H", "shortest_distances_Å": {"its Si to the face's N": 1.88, "its I to the face's H": 2.7}, "its_most_stretched_bond": "Si–I, by 21%", "bader_charge_of_the_bound_molecule_e": -0.01, "binding_energy_eV": {"r²SCAN+rVV10": -1.04, "rev-vdW-DF2": -0.92, "optB88-vdW": -1.05, "HSE06-D3(BJ)": -1.35, "ωB97M-V": -1.14, "spread": "0.43 eV (41%)"}, "vibrations": "calculated", "desorption": {"log10_prefactor_per_second_at_400_C": 17.5, "log10_rate_constant_per_second": {"r²SCAN+rVV10": [9.0, 10.9, 12.1], "rev-vdW-DF2": [10.1, 11.8, 12.8], "optB88-vdW": [8.9, 10.8, 12.0], "HSE06-D3(BJ)": [6.0, 8.6, 10.2], "ωB97M-V": [8.1, 10.2, 11.5], "spread": [4.1, 3.2, 2.6]}}}, "fastest_reaction_by_r²SCAN+rVV10_at_400_C": {"equation": "N–H* + SiH₂I₂ → N–SiH₂I* + HI", "sort": "exchange of its I with the face's N–H", "lengths_at_its_top_Å": {"N–H, parting": 1.03, "Si–I, parting": 2.7, "Si–N, forming": 1.93}, "barrier_eV": {"r²SCAN+rVV10": 0.44, "rev-vdW-DF2": 0.4, "optB88-vdW": 0.4, "HSE06-D3(BJ)": 0.44, "ωB97M-V": 0.51, "spread": "0.11 eV (25%)"}, "top_eV": {"r²SCAN+rVV10": -0.6, "rev-vdW-DF2": -0.53, "optB88-vdW": -0.66, "HSE06-D3(BJ)": -0.91, "ωB97M-V": -0.63, "spread": "0.38 eV (63%)"}, "reaction_energy_with_the_by_product_in_the_gas_eV": {"r²SCAN+rVV10": -0.27, "rev-vdW-DF2": -0.25, "optB88-vdW": -0.37, "HSE06-D3(BJ)": -0.43, "ωB97M-V": -0.4, "spread": "0.18 eV (67%)"}, "desorption_barrier_of_the_by_product_eV": {"r²SCAN+rVV10": 1.24, "rev-vdW-DF2": 1.13, "optB88-vdW": 1.15, "HSE06-D3(BJ)": 1.42, "ωB97M-V": 1.12, "spread": "0.30 eV (24%)"}, "vibrations": "calculated", "log10_prefactor_per_second_at_400_C": 11.6, "notes_on_the_results": {"doubts": ["At its path's end the HI has given its proton to another atom, so its desorption energy includes its forming again."]}}, "log10_rate_of_the_fastest_reaction_per_site_per_second": {"r²SCAN+rVV10": [2.6, 1.5, 0.9], "rev-vdW-DF2": [1.9, 1.0, 0.5], "optB88-vdW": [3.1, 2.0, 1.3], "HSE06-D3(BJ)": [4.1, 3.7, 2.8], "ωB97M-V": [2.9, 1.8, 1.1], "spread": [2.2, 2.7, 2.3]}, "other_reactions": [{"equation": "SiH₂I₂ → SiH₂I* + I*", "r²SCAN+rVV10": {"top_eV": -0.12, "reaction_energy_eV": -1.03}, "notes_on_the_results": {"doubts": ["At 400 °C its product mostly falls back."]}}], "notes_on_the_results": {"doubts": ["The bound molecule has a bond far longer than in the gas (Si–I, by 21%), so it's only loosely called whole."]}}}, "inhibitor_on_the_clean_surfaces": {"W(110)": {"cell": "1.13 nm², 64 atoms before the gas, 3×3 k-points and 510 eV", "whole_molecule": {"held_by": "1 bond between its N and the face's W", "shortest_distances_Å": {"its N to the face's W": 2.41}, "its_most_stretched_bond": "Si–N, by 6%", "bader_charge_of_the_bound_molecule_e": -0.08, "binding_energy_eV": {"r²SCAN+rVV10": -1.38, "rev-vdW-DF2": -1.11, "optB88-vdW": -1.14, "spread": "0.27 eV (20%)"}, "vibrations": "calculated", "desorption": {"log10_prefactor_per_second_at_400_C": 18.8, "log10_rate_constant_per_second": {"r²SCAN+rVV10": [6.2, 9.0, 10.8], "rev-vdW-DF2": [8.8, 11.1, 12.5], "optB88-vdW": [8.6, 10.9, 12.3], "spread": [2.6, 2.1, 1.7]}}}, "fastest_reaction_by_r²SCAN+rVV10_at_400_C": {"equation": "SiMe₃(NMe₂) → C₅H₁₄NSi* + H*, by C–H scission", "doubts": ["Some of these results are doubtful; see the notes after them."], "sort": "scission of one of its C–H bonds", "lengths_at_its_top_Å": {"C–H, parting": 1.39}, "bader_charge_of_the_gas's_atoms_at_its_end_e": -1.13, "barrier_eV": {"r²SCAN+rVV10": 0.32, "rev-vdW-DF2": 0.34, "optB88-vdW": 0.43, "spread": "0.11 eV (34%)"}, "top_eV": {"r²SCAN+rVV10": -1.06, "rev-vdW-DF2": -0.76, "optB88-vdW": -0.7, "spread": "0.36 eV (34%)"}, "reaction_energy_eV": {"r²SCAN+rVV10": -2.61, "rev-vdW-DF2": -2.16, "optB88-vdW": -2.03, "spread": "0.58 eV (22%)"}, "vibrations": "calculated", "log10_prefactor_per_second_at_400_C": 12.1, "notes_on_the_results": {"doubts": ["By r²SCAN+rVV10 at 400 °C its H could return within a second, so its rate holds only if that H is carried off.", "Its reaction energy is that of a lower form of the product, to which no way was calculated."]}}, "log10_rate_of_the_fastest_reaction_per_site_per_second": {"r²SCAN+rVV10": [5.3, 5.3, 4.9], "rev-vdW-DF2": [5.3, 4.4, 3.4], "optB88-vdW": [5.2, 4.0, 3.0], "spread": [0.1, 1.3, 1.9]}, "other_reactions": [{"equation": "SiMe₃(NMe₂) → SiMe₃* + NMe₂*", "doubts": ["Some of these results are doubtful; see the notes after them."], "r²SCAN+rVV10": {"reaction_energy_eV": -2.57}, "notes_on_the_results": {"doubts": ["No path was found.", "On its path the molecule comes near its periodic image, so the values include that contact."]}}]}, "Si₃N₄": {"cell": "1.16 nm², 105 atoms before the gas, 1×1 k-points and 510 eV", "whole_molecule": {"held_by": "1 hydrogen bond between its N and the face's H", "shortest_distances_Å": {"its N to the face's H": 2.12}, "bader_charge_of_the_bound_molecule_e": 0.01, "binding_energy_eV": {"r²SCAN+rVV10": -0.71, "rev-vdW-DF2": -0.63, "optB88-vdW": -0.85, "HSE06-D3(BJ)": -0.76, "ωB97M-V": -0.79, "spread": "0.22 eV (31%)"}, "vibrations": "calculated", "desorption": {"log10_rate_constant_per_second": {"r²SCAN+rVV10": [12.0, "at once", "at once"], "rev-vdW-DF2": [12.8, "at once", "at once"], "optB88-vdW": [10.7, 12.2, 13.1], "HSE06-D3(BJ)": [11.5, 12.9, "at once"], "ωB97M-V": [11.3, 12.7, "at once"], "spread": [2.1, null, null]}}}, "fastest_reaction_by_r²SCAN+rVV10_at_400_C": {"equation": "N–H* + SiMe₃(NMe₂) → N–SiMe₃* + HNMe₂", "sort": "exchange of its NMe₂ with the face's N–H", "lengths_at_its_top_Å": {"N–H, parting": 1.58, "H–N, forming": 1.1, "Si–N, forming": 2.41}, "barrier_eV": {"r²SCAN+rVV10": 1.38, "rev-vdW-DF2": 1.32, "optB88-vdW": 1.37, "HSE06-D3(BJ)": 1.37, "ωB97M-V": 1.45, "spread": "0.13 eV (9%)"}, "top_eV": {"r²SCAN+rVV10": 0.67, "rev-vdW-DF2": 0.69, "optB88-vdW": 0.52, "HSE06-D3(BJ)": 0.61, "ωB97M-V": 0.66, "spread": "0.17 eV (25%)"}, "reaction_energy_with_the_by_product_in_the_gas_eV": {"r²SCAN+rVV10": -0.42, "rev-vdW-DF2": -0.34, "optB88-vdW": -0.43, "HSE06-D3(BJ)": -0.54, "ωB97M-V": -0.44, "spread": "0.20 eV (48%)"}, "desorption_barrier_of_the_by_product_eV": {"r²SCAN+rVV10": 0.5, "rev-vdW-DF2": 0.45, "optB88-vdW": 0.59, "HSE06-D3(BJ)": 0.53, "ωB97M-V": 0.55, "spread": "0.14 eV (28%)"}, "vibrations": "calculated", "log10_prefactor_per_second_at_400_C": 11.4}, "log10_rate_of_the_fastest_reaction_per_site_per_second": {"r²SCAN+rVV10": [-8.2, -6.6, -5.6], "rev-vdW-DF2": [-8.4, -6.8, -5.7], "optB88-vdW": [-6.8, -5.5, -4.7], "HSE06-D3(BJ)": [-7.7, -6.2, -5.3], "ωB97M-V": [-8.1, -6.6, -5.6], "spread": [1.6, 1.3, 1.0]}}}, "inhibitor_layers": {"W(110)": {"form": "a layer of SiC₅H₁₄N from SiMe₃(NMe₂), held by C–W and N–W bonds (SiMe₃(NMe₂) → SiC₅H₁₄N* + ½ H₂)", "molecules_in_the_cell": 3, "molecules_per_nm2": 2.0, "height_Å": 5.4, "bonds_to_the_face": {"Si–W": {"for_each_molecule": 0.3, "mean_Å": 3.18}, "C–W": {"for_each_molecule": 2.3, "mean_Å": 2.36}, "N–W": {"for_each_molecule": 1.0, "mean_Å": 2.4}}, "share_of_the_face_hidden_from_above": 0.84, "widest_opening_from_above_Å": 1.4, "widest_opening_with_one_missing_Å": 7.0, "energy_of_adding_the_first_eV": {"r²SCAN+rVV10": -1.63, "rev-vdW-DF2": -1.39, "optB88-vdW": -1.34, "spread": "0.29 eV (18%)"}, "loss_by_heat": {"equation": "C₅H₁₄NSi* → CH₂* + C₄H₁₂NSi*", "doubts": ["Only the scission of one of each molecule's Si–C bonds was searched. Its other bonds may part far sooner.", "Some of these results are doubtful; see the notes after them."], "top_eV": {"r²SCAN+rVV10": 0.15, "rev-vdW-DF2": 0.16, "optB88-vdW": 0.23, "spread": "0.08 eV (53%)"}, "reaction_energy_eV": {"r²SCAN+rVV10": -0.3, "rev-vdW-DF2": -0.24, "optB88-vdW": -0.12, "spread": "0.18 eV (60%)"}, "vibrations": "calculated and estimated", "log10_rate_of_crossing_its_top_per_molecule_per_second": {"r²SCAN+rVV10": [11.0, 11.4, 11.6], "rev-vdW-DF2": [10.9, 11.2, 11.5], "optB88-vdW": [10.2, 10.7, 11.1], "spread": [0.8, 0.7, 0.5]}, "notes_on_the_results": {"doubts": ["By r²SCAN+rVV10 at 400 °C its product mostly falls back, so its rate of crossing is an upper limit on its decomposing by this path.", "In C₅H₁₄NSi* → CH₂* + C₄H₁₂NSi* nothing was followed to the gas. Its products lie where the path ended, which may be far above their lowest places. So the molecule may decompose nearly as fast as it crosses that top."]}}, "loss_by_NH₃": {"equation": "C₅H₁₄NSi* + NH₃ → SiMe₃(NMe₂) + NH₂*", "doubts": ["Some of these results are doubtful; see the notes after them."], "top_eV": {"r²SCAN+rVV10": 0.7, "rev-vdW-DF2": 0.78, "optB88-vdW": 0.82, "spread": "0.12 eV (17%)"}, "reaction_energy_with_the_by_product_in_the_gas_eV": {"r²SCAN+rVV10": 0.1, "rev-vdW-DF2": 0.0, "optB88-vdW": 0.05, "spread": "0.10 eV (100%)"}, "vibrations": "calculated", "log10_rate_per_molecule_per_second": {"r²SCAN+rVV10": [-5.1, -3.6, -2.7], "rev-vdW-DF2": [-5.9, -4.3, -3.2], "optB88-vdW": [-6.3, -4.6, -3.5], "spread": [1.2, 1.0, 0.8]}, "notes_on_the_results": {"doubts": ["This is of NH₃'s binding. The face has rearranged under the bound molecule, in that 1 of its W–N bonds parted. The binding includes that, and no barrier to it was searched for.", "The layer is crowded, in that its weakest molecule gains 0.3 eV less than a lone one in r²SCAN+rVV10. Any one molecule's loss can relieve that, so a fast loss may only thin the layer."]}}}, "Si₃N₄": {"no_layer": "No layer was built, since by r²SCAN+rVV10 the whole molecule leaves within a second even at 100 °C, and no reaction that was found would leave a lasting product within an hour at 1 kPa and up to 400 °C."}}, "precursor_on_a_full_layer": {"W(110)": {"note": "These take the layer as given, though r²SCAN+rVV10 doesn't show it to stay at 250 or 400 or 550 °C.", "cell": "1.48 nm², with 147 atoms in the slab and its layer, 2×2 k-points and a cutoff of 510 eV", "whole_molecule": {"held_by": "no bond or hydrogen bond, going by distances", "shortest_distances_Å": {"its Si to an inhibitor's H": 2.82}, "height_of_its_Si_above_the_undisturbed_layer's_highest_heavy_atom_Å": 1.2, "bader_charge_of_the_bound_molecule_e": 0.02, "binding_energy_eV": {"r²SCAN+rVV10": -0.43, "rev-vdW-DF2": -0.39, "optB88-vdW": -0.56, "spread": "0.17 eV (40%)"}, "vibrations": "estimated", "desorption": {"log10_rate_constant_per_second": {"r²SCAN+rVV10": ["at once", "at once", "at once"], "rev-vdW-DF2": ["at once", "at once", "at once"], "optB88-vdW": [12.9, "at once", "at once"]}}}, "fastest_reaction_by_r²SCAN+rVV10_at_400_C": {"equation": "[C₅H₁₄NSi]* + SiH₂I₂ → I* + [C₅H₁₄NSi]SiH₂I*, where the inhibitor's group is in square brackets", "doubts": ["Some of these results are doubtful; see the notes after them."], "sort": "an attack at the N that anchors the inhibitor, with a ligand going to the face's W", "lengths_at_its_top_Å": {"Si–I, parting": 2.84, "Si–N, forming": 2.19}, "barrier_eV": {"r²SCAN+rVV10": 0.61, "rev-vdW-DF2": 0.6, "optB88-vdW": 0.67, "spread": "0.07 eV (11%)"}, "top_eV": {"r²SCAN+rVV10": 0.19, "rev-vdW-DF2": 0.21, "optB88-vdW": 0.12, "spread": "0.09 eV (47%)"}, "reaction_energy_eV": {"r²SCAN+rVV10": -2.15, "rev-vdW-DF2": -1.97, "optB88-vdW": -1.98, "spread": "0.18 eV (8%)"}, "vibrations": "estimated", "log10_prefactor_per_second_at_400_C": 12.9, "notes_on_the_results": {"doubts": ["Its product is a neutral SiC₂H₈NI with no bond to the face or the layer, which could desorb. That wasn't calculated, so its rate isn't that of anything's staying, and leaves out any escape before that product falls back.", "Other bonds changed too, or an inhibitor was pushed up, and the energies include that."]}}, "log10_rate_of_the_fastest_reaction_per_site_per_second": {"r²SCAN+rVV10": [-3.7, -2.9, -2.4], "rev-vdW-DF2": [-3.8, -3.0, -2.6], "optB88-vdW": [-3.0, -2.4, -2.3], "spread": [0.8, 0.6, 0.3]}, "other_reactions": [{"doubts": ["Some of these results are doubtful; see the notes after them."], "r²SCAN+rVV10": {"top_eV": 0.16, "reaction_energy_eV": -4.0}, "notes_on_the_results": {"doubts": ["Its top is a constrained structure, and no saddle.", "Its top is a structure with the whole precursor held where its way in between the inhibitors was hardest in the learned potential. That top, and so the barrier, are those of getting in between the inhibitors, and not of the change in bonds.", "The search moved inhibitors by up to 2.2 Å across the face, and the energies include that. No barrier to those moves was calculated, so the layer may block more than this shows.", "Other bonds changed too, or an inhibitor was pushed up, and the energies include that."]}}]}}, "precursor_on_a_layer_with_one_molecule_missing": {"W(110)": {"note": "These take the layer as given, though r²SCAN+rVV10 doesn't show it to stay at 250 or 400 or 550 °C.", "cell": "1.48 nm², with 126 atoms in the slab and its layer, 2×2 k-points and a cutoff of 510 eV", "not_searched": ["No further reaction was searched, since in the learned potential the precursor reacts freely with the face itself."], "whole_molecule": {"held_by": "bonding of its Si to the face's W, bonding of its H to the face's W and bonding of its I to the face's W", "shortest_distances_Å": {"its H to the face's W": 1.85, "its Si to the face's W": 2.45}, "height_of_its_Si_above_the_undisturbed_layer's_highest_heavy_atom_Å": -2.8, "bader_charge_of_the_bound_molecule_e": -0.92, "binding_energy_eV": {"r²SCAN+rVV10": -3.59, "rev-vdW-DF2": -3.22, "optB88-vdW": -3.12, "spread": "0.47 eV (13%)"}, "vibrations": "estimated", "desorption": {"log10_prefactor_per_second_at_400_C": 17.3, "log10_rate_constant_per_second": {"r²SCAN+rVV10": [-16.7, -9.1, -4.3], "rev-vdW-DF2": [-13.1, -6.3, -2.0], "optB88-vdW": [-12.2, -5.6, -1.5], "spread": [4.5, 3.5, 2.8]}}}, "fastest_reaction_by_r²SCAN+rVV10_at_400_C": {"equation": "SiH₂I₂ → SiH₂I* + I*, where the product has changes beyond this equation (1 more I parted from the Si)", "doubts": ["Some of these results are doubtful; see the notes after them."], "sort": "scission of its Si–I bond", "reaction_energy_eV": {"r²SCAN+rVV10": -5.97, "rev-vdW-DF2": -5.29, "optB88-vdW": -5.07, "spread": "0.90 eV (15%)"}, "vibrations": "from the clean face and estimated", "notes_on_the_results": {"doubts": ["No barrier was found on the path to its product, so its rate is an upper limit.", "That nothing hinders its way from the gas is the learned potential's finding alone.", "Other bonds changed too, or an inhibitor was pushed up, and the energies include that."]}}, "log10_rate_of_the_fastest_reaction_per_site_per_second": {"r²SCAN+rVV10": [4.1, 4.1, 4.0], "rev-vdW-DF2": [4.1, 4.1, 4.0], "optB88-vdW": [4.1, 4.1, 4.0], "spread": [0.0, 0.0, 0.0]}, "other_reactions": [{"equation": "SiH₂I₂ → its products* (Si–I parted)", "doubts": ["Some of these results are doubtful; see the notes after them."], "r²SCAN+rVV10": {"reaction_energy_eV": -5.79}, "notes_on_the_results": {"doubts": ["No barrier was found.", "That nothing hinders its way from the gas is the learned potential's finding alone."]}}]}}, "comparison": {"about": "These are calculated steps on ideal slabs, and no forecast of whether or where a film grows, even where the methods agree. A rule that we built on such steps called 22 of 50 published cases of selective deposition rightly (44%), where always saying “no selectivity” gets 25. What follows comes from the same states as the rates above. The precursor's uptake is how often an empty site gains it for at least a second. Where the bound molecule stays that long, every collision is assumed to count, less any that a calculated saddle before that state turns back. Otherwise it's the collisions times the chance of its likeliest reaction that leaves its central atom there. It has a range where a product can fall back or carry that atom off, or where the whole molecule, if it ignored its neighbours, would fill most sites but leaves within a second, as the further step that uses that state up takes a second or no time. Where r²SCAN+rVV10 has a by-product leave within that second, its calculated exit is the further step, and gives no range. By our own criterion the inhibitor stays where a lone molecule takes the layer's form within 100 s at 100 Pa, and then can't return to the gas within a second. A form that loses an H to a metal, or an acidic one to a bare metallic nitride's N or a metal's adsorbed O (whose hop to the metal is assumed), stays instead unless it's over 0.2 eV uphill in free energy, with that H adsorbed or gone as H₂ at 0.1 Pa, and always where we lack the H's energy. The layer is then taken to be complete, unless heat removes one of its molecules, or takes one over the top of a scission on a metal (other than a β hydrogen's), within a second, which may only thin it, and the precursor then has no rate. Nor has it where a form that wouldn't last crosses such a top, or loses one of two fragments other than H, sooner than it returns to the gas. Otherwise, where no form stays the surface is taken to be clean, though a few molecules may still break there, and where only another form does, whose layer wasn't calculated, the precursor has no rate. A layer is full by our own cut-off on what a further molecule gains, and a missing molecule's site is as it was before the inhibitor came. Further bonds, cross-links and reactions of a molecule's leftover ligands are left out, and only a few sorts of loss were searched. A form that has given off a by-product is assumed not to return, though on a hydroxylated oxide it might, by taking a neighbouring OH's proton.", "the_inhibitor's_fate": {"W(110)": {"note": "These leave out a possible way of decomposing, which wasn't searched.", "r²SCAN+rVV10": ["thins or decomposes", "thins or decomposes", "thins or decomposes"], "rev-vdW-DF2": ["thins or decomposes", "thins or decomposes", "thins or decomposes"], "optB88-vdW": ["thins or decomposes", "thins or decomposes", "thins or decomposes"]}, "Si₃N₄": {"r²SCAN+rVV10": ["reacts too slowly to stay", "reacts too slowly to stay", "reacts too slowly to stay"], "rev-vdW-DF2": ["reacts too slowly to stay", "reacts too slowly to stay", "reacts too slowly to stay"], "optB88-vdW": ["reacts too slowly to stay", "reacts too slowly to stay", "reacts too slowly to stay"], "HSE06-D3(BJ)": ["reacts too slowly to stay", "reacts too slowly to stay", "reacts too slowly to stay"], "ωB97M-V": ["reacts too slowly to stay", "reacts too slowly to stay", "reacts too slowly to stay"]}}, "log10_of_the_precursor's_uptake_on_W(110)_over_that_on_Si₃N₄": {"without the inhibitor": {"r²SCAN+rVV10": [1.6, 2.5, 3.1], "rev-vdW-DF2": [2.2, 3.1, 3.5], "optB88-vdW": [1.0, 2.1, 2.7], "spread": [1.2, 1.0, 0.8]}}, "at_400_C": {"the inhibitor": "By r²SCAN+rVV10, on W(110) the inhibitor thins or decomposes, and on Si₃N₄ it reacts too slowly to stay. On W(110) the layer's form lasts only if the H that it loses is carried off. On W(110) heat breaks up a better-held molecule of the layer in very roughly 10^-11 s (C₅H₁₄NSi* → CH₂* + C₄H₁₂NSi*, -0.3 eV), though its fragments may rejoin. What that leaves can differ from the calculated gap.", "without the inhibitor": "By r²SCAN+rVV10, on W(110) the precursor binds by 3.8 eV and stays, and is assumed to be taken up at every collision, which is an upper limit, as any barrier on its way in is left out. On Si₃N₄ the precursor is taken up by reacting (N–H* + SiH₂I₂ → N–SiH₂I* + HI), at about 10^2 s⁻¹. Its calculated uptake is at least tenfold faster on W(110) by all 3 methods. It's over 1 s⁻¹ on both by all 3 methods."}}, "run_times": {"about": "Measured hours of all the calculations that this pair draws on, most of which other records share. A card is a GPU.", "programs": ["dft", "dft", "PET-MAD-S 1.6.0", "simple-dftd3 1.7"], "r²SCAN+rVV10": {"core_hours": 1024.09}, "rev-vdW-DF2": {"core_hours": 86.15}, "optB88-vdW": {"core_hours": 108.94}, "HSE06-D3(BJ)": {"core_hours": 17.9, "card_hours": 0.03}, "ωB97M-V": {"core_hours": 58.33, "card_hours": 0.06}, "searches, and other runs": {"core_hours": 305.5, "card_hours": 0.16}}}